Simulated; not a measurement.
{"formula": "Y2AuAl2", "space_group": "P4/mbm", "property": "orbital make-up of the electronic states", "method": {"name": "r²SCAN, with Löwdin's projections of the states", "program": "our DFT code", "known_error": "In our tests on 61 crystals, our DFT code and VASP agreed within 0.05 eV on a centre and 1 point on a share nine times in ten, but another choice of orbitals often changes a share by 10 to 60% of itself, and typically moves a centre by 0.1 eV, or by 0.3 for an early metal's d and 0.7 for a metal's p."}, "notes": ["Our DFT code projects the states on free atoms' orbitals, made orthogonal by Löwdin's method, and our own script averages over energy, so counts and shares are approximate.", "A shell's centre is the mean energy of the middle 80% of its filled states, over all its element's atoms, and its marks are the means around their 10% and 90% points. Its count includes its share of the bonds, so a formally empty shell has one too.", "Energies are from the Fermi level, and states are counted down to −12 eV, or −17 for Y 4d and Al 3p. A shell may have gaps between its marks, so its centre is a mean and needn't be a level. Weight in a distant band can pull a mark far out, and the centre too.", "Densities of states are of both spins, and are converged to about 5%, except beside narrow peaks and in dips. Those at the Fermi level are averaged over about 0.1 eV, so beside a steep edge they take in its tail.", "The rest of the states lies in shells that aren't named, such as most elements' outer s, or in no orbital, as between the atoms. Most metals' empty p shells aren't projected on, so their neighbours' counts and shares take in part of that weight.", "The d shell of Y is wide enough to take in part of the neighbours' states, so its weight in the filled states and at the Fermi level can be too high.", "These states are calculated without spin–orbit coupling, which would split Au 5d."], "values": {"filled_shells": {"Y 4d": {"electrons_per_atom": 2.1, "centre_eV": -1.53, "lower_mark_eV": -5.2, "upper_mark_eV": -0.2}, "Au 5d": {"electrons_per_atom": 9.5, "centre_eV": -4.85, "lower_mark_eV": -5.7, "upper_mark_eV": -4.0}, "Al 3p": {"electrons_per_atom": 2.4, "centre_eV": -2.19, "lower_mark_eV": -5.8, "upper_mark_eV": -0.4}}, "states_at_the_fermi_level_per_eV_per_atom": 0.66, "mean_states_per_eV_per_atom_in_ranges_from_the_fermi_level": {"−1.5 to 0 eV": 0.77, "−0.3 to 0 eV": 0.77, "0 to 0.3 eV": 0.55, "0 to 1.5 eV": 0.4}, "shares_at_the_fermi_level_percent": {"Y 4d": 66, "Al 3p": 19, "Au 5d": 2, "the rest": 13}, "states_at_the_fermi_level_per_eV_per_atom_of_its_element": {"Y 4d": 1.08, "Au 5d": 0.076, "Al 3p": 0.32}}, "structure": {"cell": {"a": 6.858, "c": 4.685}, "sites": [["Y", "4g", 0.1701, 0.6701, 0], ["Au", "2b", 0, 0, 0.5], ["Al", "4h", 0.3643, 0.8643, 0.5]], "relaxed_in": "r²SCAN", "starting_structure": "a calculated one from the Alexandria database"}, "ground_state": {"method": "r²SCAN", "program": "our DFT code", "energy_above_hull_meV_per_atom": 85, "magnetic_order": "none"}, "notes_on_the_results": {"notes": ["Within 1.5 eV of the Fermi level the density of states, per eV and atom and averaged over about 0.1 eV, is highest (1.17) at −0.50 eV. It stays above half of that from −0.97 to +0.08 eV. Within 1.5 eV of the Fermi level it is lowest (0.27) at +0.50 eV.", "The remaining notes are on the crystal's structure and ground state.", "Another structure of this formula, one from Alexandria in space group C2/m, lies 61 meV per atom below the crystal."]}, "run_times": {"this_property": ["Our DFT code, r²SCAN single point with density of states (10 atoms, 200 k-points, 1,400-point k-mesh for the density of states): 17 s on 16 vCPUs (Intel Xeon)."]}}